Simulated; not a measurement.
{"formula": "Sr5C4S", "space_group": "Cm", "property": "plasma frequency and Fermi velocity", "method": {"name": "r²SCAN+rVV10", "program": "The DFT code and BoltzTraP2 26.3.1", "known_error": "In our tests on 28 metals, its plasma frequencies missed the measured ones by 13% in the median and were mostly too high, most of all in the magnets Fe and FeSn, at 1.7 and 2.6 times the measured."}, "notes": ["BoltzTraP2 interpolated the bands from 613 irreducible k-points. The sums over the Fermi surface are at 300 K, without spin–orbit coupling. The plasma frequency is Drude's, unscreened. All electrons are taken to have one mean free path λ, which isn't calculated. Correlations that make electrons heavier are left out.", "These are the figures of the magnetic order that is given, and can change much with that order."], "caution": "The crystal's structure or ground state is in some doubt; see the notes after the results.", "values": {"plasma_frequency_eV": 2.0, "rms_fermi_velocity_1e5_m_per_s": 3.93, "resistivity_times_mean_free_path_1e-16_ohm_m2": 50.5, "lowest_plasma_frequency_eV": 0.45, "highest_plasma_frequency_eV": 2.52, "resistivity_times_mean_free_path_along_best_axis_1e-16_ohm_m2": 33.6, "resistivity_times_mean_free_path_along_worst_axis_1e-16_ohm_m2": 893, "spin_polarisation_of_current_percent": -15}, "structure": {"cell": {"a": 22.274, "b": 5.78, "c": 4.322, "beta": 95.74}, "sites": [["Sr", "2a", 0, 0, 0], ["Sr", "2a", 0.1889, 0, 0.2545], ["Sr", "2a", 0.4003, 0, 0.4673], ["Sr", "2a", 0.5945, 0, 0.61], ["Sr", "2a", 0.7873, 0, 0.881], ["C", "2a", 0.0744, 0, 0.5109], ["C", "2a", 0.1145, 0, 0.7404], ["C", "2a", 0.6725, 0, 0.13], ["C", "2a", 0.712, 0, 0.3627], ["S", "2a", 0.4919, 0, 0.0216]], "relaxed_in": "r²SCAN+rVV10", "starting_structure": "a calculated one from the Open Quantum Materials Database"}, "ground_state": {"method": "r²SCAN+rVV10", "program": "dft", "energy_above_hull_meV_per_atom": 73, "magnetic_order": "ferromagnetic", "kind_of_order_is_decided_in_this_method": false}, "notes_on_the_results": {"notes": ["The plasma frequency is 2.52 eV along c, 2.33 along b and 0.45 normal to the bc plane, with a root mean square of 2.00.", "The resistivity times λ is 33.6 × 10⁻¹⁶ Ω m² along c, 35.1 along b and 893 normal to the bc plane, with a harmonic mean of 50.5.", "The mean plasma frequency is 1.30 eV for the majority spin and 1.52 eV for the minority spin, which add in squares. In these sums the two spins have 0.11 and 0.17 states per eV and atom, with root-mean-square velocities of 4.12 and 3.81 × 10⁵ m/s. With one relaxation time, the current's spin polarisation is 15%, in favour of the minority spin.", "The remaining notes are on the crystal's structure and ground state.", "The magnetic order is undecided, since no order with opposed spins was tried. DFT often gives a metal weak moments that the real one lacks, so this one's may not be real."]}, "run_times": {"this_property": ["r²SCAN+rVV10 single point with band energies, 5 runs (10 atoms, 336 k-points, spin-polarised): from 73 s (bands at 84 k-points) to 1.9 min (bands at 320 k-points) on 16 vCPUs (AMD EPYC), summing to 8.1 min.", "BoltzTraP2, band interpolation and Boltzmann transport, 3 runs (10 atoms, 8 bands): from 3 s (214 irreducible k-points) to 4 s (84 irreducible k-points) on 4 vCPUs (Intel Xeon), summing to 10 s.", "Together these used 2.2 vCPU-hours."]}}